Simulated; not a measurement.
{"formula": "Pb7SnTe8", "space_group": "Fm-3m", "property": "Seebeck coefficient against doping and temperature", "of": {"carriers": "electrons"}, "method": {"name": "Boltzmann equation at a constant relaxation time, on r²SCAN's bands with spin–orbit coupling and without rVV10", "program": "The DFT code and BoltzTraP2 26.3.1", "known_error": "In our tests on six undoped semimetals at 300 K, it had the wrong sign in four, and missed the measured coefficients by 9 to 177 μV/K. In later tests with the DFT code on ScAs and WSi₂, whose bands overlap by over 1 eV, it had the right signs, and missed their small coefficients by up to 7 μV/K. In our tests on 18 doped crystals with gaps under 1 eV in r²SCAN, it missed 76 measured coefficients by 24 μV/K in the median, and nine in ten by under 100."}, "notes": ["Each mass is that of one parabolic band with as many electrons and the same conductivity or Seebeck coefficient. Those are of the electrons alone, and count the undoped crystal's own among them.", "While one sign of carrier conducts, the coefficient depends on how the relaxation time changes with energy, and not on its length. The second set of values has scattering in proportion to the density of states, which in doped crystals missed measurements by more, nearly always falling short, and sometimes had the wrong sign. Among undoped semimetals it had the measured sign in CoSi, NbP, NbAs, TaAs and ScAs, but on r²SCAN's bands not in Fe₂VAl.", "Doping only moves the Fermi level in the static crystal's bands, which is crude at 10²¹ per cm³. Phonon drag and polarons are left out, and whether the crystal can be so doped or so heated isn't calculated.", "The remaining notes are on the crystal's structure and ground state.", "Without spin–orbit coupling, the gap in r²SCAN+rVV10 of a compound of Pb, Bi or Po can be far wider than the real one, as it is in PbTe and Bi₂Te₃.", "With spin–orbit coupling a gap in r²SCAN+rVV10 is usually too narrow, so it needn't be nearer the real one than the gap without."], "caution": "Some of these results are doubtful; see the notes after them.", "structure": {"cell": {"a": 12.943}, "sites": [["Pb", "4a", 0, 0, 0], ["Pb", "24d", 0, 0.25, 0.25], ["Sn", "4b", 0.5, 0.5, 0.5], ["Te", "8c", 0.25, 0.25, 0.25], ["Te", "24e", 0.2527, 0, 0]], "relaxed_in": "r²SCAN+rVV10", "starting_structure": "an ordered model of a disordered alloy, made by putting other elements into a structure from the Materials Project or the Crystallography Open Database and relaxing it with the learned potential PET-OMat"}, "values": {"net_doping_per_cm3": [1e+18, 1e+19, 1e+20, 1e+21], "seebeck_coefficient_microvolt_per_K": {"300 K": [-84, -102, -42, null], "600 K": [-60, -122, -88, null], "900 K": [-38, -75, -128, null]}, "seebeck_coefficient_with_scattering_by_density_of_states_microvolt_per_K": {"300 K": [-20, -23, 3, null], "600 K": [-33, -33, -4, null], "900 K": [-39, -38, -14, null]}, "conductivity_over_relaxation_time_1e18_per_ohm_m_s": {"300 K": [1.2, 3.5, 20, null], "600 K": [2.8, 3.9, 19, null], "900 K": [6.2, 6.7, 17, null]}, "undoped_seebeck_coefficient_microvolt_per_K": {"300 K": -54, "600 K": -48, "900 K": -34}, "undoped_seebeck_coefficient_with_scattering_by_density_of_states_microvolt_per_K": {"300 K": -22, "600 K": -33, "900 K": -40}, "undoped_conductivity_over_relaxation_time_1e18_per_ohm_m_s": {"300 K": 1.1, "600 K": 2.8, "900 K": 6.2}, "undoped_carriers_of_each_sign_per_cm3": {"300 K": 1.6e+18, "600 K": 6e+18, "900 K": 1.9e+19}, "fermi_level_above_the_conduction_band_bottom_eV": {"300 K": [0.07, 0.14, 0.33, null], "600 K": [0.07, 0.11, 0.31, null], "900 K": [0.09, 0.11, 0.28, null]}, "conductivity_mass_in_electron_masses": {"300 K": [0.062, 0.081, 0.14, null], "600 K": [0.092, 0.099, 0.15, null], "900 K": [0.13, 0.13, 0.17, null]}, "seebeck_mass_in_electron_masses": {"300 K": [0.13, 0.18, 0.3, null], "600 K": [0.19, 0.21, 0.34, null], "900 K": [0.27, 0.28, 0.39, null]}, "highest_power_factor_over_relaxation_time_1e10_W_per_m_K2_s": {"300 K": 5.5, "600 K": 24, "900 K": 55}, "doping_at_that_power_factor_per_cm3": {"300 K": 4e+20, "600 K": 5e+20, "900 K": 6e+20}, "seebeck_coefficient_at_that_power_factor_microvolt_per_K": {"300 K": -31, "600 K": -64, "900 K": -93}, "with_a_coefficient_of_at_least_100_microvolt_per_K": {"highest_power_factor_over_relaxation_time_1e10_W_per_m_K2_s": {"300 K": 3.7, "600 K": 13, "900 K": 47}, "doping_at_that_power_factor_per_cm3": {"300 K": 1e+19, "600 K": 6e+19, "900 K": 4e+20}, "seebeck_coefficient_at_that_power_factor_microvolt_per_K": {"300 K": -100, "600 K": -100, "900 K": -100}}, "overlap_of_these_bands_eV": 0.05}, "ground_state": {"method": "r²SCAN+rVV10", "program": "dft", "energy_above_hull_meV_per_atom": 2, "magnetic_order": "none"}, "notes_on_the_results": {"notes": ["The undoped crystal's own electrons and holes change the coefficient by 10 μV/K or more up to 10¹⁸ per cm³ at 300 K, up to 10¹⁹ at 600 K and up to 10¹⁹ at 900 K, and the second set's often at heavier doping and lower temperature too. Those values hang on the overlap, and on giving electrons and holes the same relaxation time. r²SCAN can close a real gap. HSE06 gives these bands no gap.", "The bands have an overlap of 0.05 eV, against a gap of 0.62 eV without spin–orbit coupling. A narrow gap or an overlap can change much with the method, and these results with it.", "Within 0.3 eV of their bottom, the conduction bands have minima at Γ (one valley, shared by 2 bands).", "The sums count the calculated bands' states within 1.2 eV of the band edges, with BoltzTraP2's limit on the Fermi function's argument (fd._FD_XMAX) set to 60. For the second set, our script finds the mean squared velocity at each energy in bins of 0.005 meV, on up to eight randomly shifted k-meshes.", "BoltzTraP2 interpolated the bands from 82 k-points that symmetry leaves distinct, and misses further points near the edges by about 6 meV. As a check, the sums were repeated with those further points in the interpolation, and on a coarser mesh of the interpolated bands, each time with other random shifts. That changes the given tables of Seebeck coefficients and conductivities by 6% or less, with a coefficient's size taken as at least 86 μV/K and at most 500.", "The undoped values hang on the overlap, and the coefficient above all on the assumption that electrons and holes have the same relaxation time.", "A null Seebeck coefficient at one doping is where the Fermi level would lie over 0.5 eV beyond the overlap, which wasn't calculated.", "The highest power factor is sought among the dopings of 10¹⁷ to 10²¹ per cm³ that give the coefficient the carriers' own sign, and leave the Fermi level within 0.5 eV of the overlap. At 300, 600 and 900 K it is still rising at one of those limits. At 300, 600 and 900 K its coefficient is under 100 μV/K in size, so the carriers' own conduction of heat would leave a poor thermoelectric."]}, "run_times": {"this_property": ["r²SCAN single point, 2 runs (16 atoms): 8 s (16 k-points) and 16 s (4×4×4 k-mesh) on 4 vCPUs (AMD EPYC).", "r²SCAN single point with band energies, 2 runs (16 atoms, 4×4×4 k-mesh): 12 s (bands at 2 k-points) and 21 s (bands at 20 k-points) on 4 vCPUs (AMD EPYC).", "r²SCAN+SOC single point with band energies, 4 runs (16 atoms, 4×4×4 k-mesh): from 18 s (bands at 8 k-points) to 42 s (bands at 36 k-points) on 16 vCPUs (AMD EPYC), summing to 2.2 min.", "BoltzTraP2, band interpolation and Boltzmann transport, 3 runs (16 atoms, 14 bands): from 11 s (102 irreducible k-points) to 30 s (82 irreducible k-points) on 4 vCPUs (Intel Xeon), summing to 52 s.", "BoltzTraP2, band interpolation and search for valleys (16 atoms, 14 bands, 82 irreducible k-points): 3 s on 4 vCPUs (AMD EPYC).", "Together these used 42 vCPU-minutes."]}}